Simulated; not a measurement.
{"formula": "TlCePdSe3", "space_group": "P2_1/m", "property": "optical response and colour of a metal", "method": {"name": "r²SCAN+rVV10", "program": "dft", "known_error": "In our tests on 21 metals, its reflectance near 633 nm missed the measured one by 4 percentage points in the median, but by 19 to 28 in copper, TiN and AuAl₂, and in an earlier test by 38 in VN."}, "notes": ["The spectrum is that of independent particles, without local fields or spin–orbit coupling. The free electrons' damping isn't calculated, but taken as 0.1 eV. The transitions between bands are smeared by 0.1 eV, and their lifetimes, which would smooth peaks and dips, are left out.", "A reflectance is a flat surface's at normal incidence, and the colour is that of its mirror reflection in daylight. They and ε are means over polarisations. The film is free-standing and has that mean ε, and the sunlight is AM1.5G. The sphere is far smaller than the wavelength, and a value for a range is a mean over photon energy. The dip is the lowest clear local minimum from 390 to 750 nm, and its place is only rough.", "Correlation, which makes the electrons of a narrow f band heavier, is left out, so the real plasma energies are probably lower. r²SCAN+rVV10 misplaces the f levels of Ce, so the transitions from or to them are unreliable.", "The lowest plasmon is taken as the first energy at which ε₁ rises through zero with an ε₂ under 2, or under 5 if that zero is sharp. The strongest peak of energy loss can lie far higher. Over 8 eV ε₁ often grazes zero, so the plasmon can be many eV wide, and another zero could have counted. Its energy hasn't been tested against measurement.", "The remaining notes are on the crystal's structure and ground state.", "r²SCAN leaves the 4f electron of trivalent Ce at the Fermi level, which can make an insulator a metal. A partly filled 4f shell has several states in r²SCAN, and a calculation can end in one that is up to 0.1 eV per atom above the lowest."], "values": {"unscreened_plasma_energy_of_free_electrons_eV": 1.44, "least_unscreened_plasma_energy_over_polarisations_eV": 0.17, "polarisation_of_plasmon_and_onset": "in the direction in which the crystal conducts best", "lowest_plasmon_eV": 13.35, "interband_onset_eV": null, "reflectance_percent": {"450 nm": 29, "550 nm": 31, "633 nm": 32, "650 nm": 32}, "permittivity_at_633_nm": {"ε1": 7.8, "ε2": 7.3}, "dip_in_reflectance": {"wavelength_nm": 440, "reflectance_percent": 28}, "interband_ε2": {"0.5 eV": 5.2, "0.75 eV": 7.1, "1 eV": 6.5, "1.25 eV": 6.7, "1.5 eV": 7.5, "2 eV": 7.4, "3 eV": 7.0, "5 eV": 8.0}, "colour_CIELAB": {"L*": 63, "a*": 1, "b*": 3, "C*": 3}, "sunlight_absorbed_by_an_opaque_piece_percent": 68, "daylight_through_a_10_nm_film_percent": 49, "width_of_hyperbolic_range_eV": 0.1, "absorption_of_a_small_sphere_in_water_um2_per_um3": {"400 to 700 nm": 11, "700 to 1350 nm": 4.7}, "mean_interband_ε2_from_800_to_2500_nm": 6.8}, "structure": {"cell": {"a": 8.744, "b": 4.245, "c": 9.301, "beta": 106.25}, "sites": [["Tl", "2e", 0.1949, 0.25, 0.2307], ["Ce", "2e", 0.6863, 0.25, 0.1618], ["Pd", "2e", 0.0932, 0.25, 0.5716], ["Se", "2e", 0.1103, 0.25, 0.8671], ["Se", "2e", 0.5421, 0.25, 0.839], ["Se", "2e", 0.7876, 0.25, 0.4802]], "relaxed_in": "r²SCAN+rVV10", "starting_structure": "a calculated one from the Alexandria database"}, "ground_state": {"method": "r²SCAN+rVV10", "program": "dft", "energy_above_hull_meV_per_atom": 102, "magnetic_order": "none"}, "notes_on_the_results": {"notes": ["The free electrons' plasma energy is 1.44 eV (2.4 along b, 0.8 along c and 0.2 perpendicular to the bc plane). The plasmon is given for light polarised in the direction in which the crystal conducts best. That polarisation's ε₁ first rises through zero at 0.53 eV, but with an ε₂ of 10 that is too damped to count as a plasmon. The lowest zero that is sharp, or has little loss, is the plasmon at 13.35 eV.", "Up to 8 eV, the mean ε₂ of the transitions between bands has local peaks of 7.7 at 1.6 eV and 8.7 at 4.7 eV. For light polarised in the direction in which the crystal conducts best, the ε₂ of the transitions between bands is already over 1 at 0.3 eV, the lowest energy that is looked at, so no onset is given. A clear window, in which it stays under 1 just above the plasmon, is looked for only where the plasmon lies under 5 eV.", "At 633 nm, by axis, ε is 6.9 + 10i along b, 8.1 + 7.8i at 37° from a and 8.5 + 3.9i at 20° from c. Depending on the polarisation, the reflectance runs from 27 to 37%, a contrast of 10 points.", "The absorption of a small sphere of it in water has no strong, clear peak between 0.5 and 5 eV, but rises to 43 μm² per μm³ by 5 eV. The sphere's plasmon needs ε₁ near −3.5 and a small ε₂.", "From 0.3 eV, the lowest energy that is looked at, to 0.40 eV the crystal is hyperbolic: ε₁ is negative for one polarisation and positive for another, and in both larger in size than ε₂. The loss matters least at 0.30 eV, where ε is −36 + 20i along b and 17 + 3.7i at 50° from a. Its upper end is set by the negative ε₁, and just beyond it ε is −11 + 12i along b."]}, "run_times": {"this_property": ["r²SCAN+rVV10 single point with independent-particle optics (12 atoms, 180 k-points, 90-point k-mesh for the optics, 217 bands, k·p interpolation between the k-points): 47 s on 16 vCPUs (AMD EPYC)."]}}